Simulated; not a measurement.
{"formula": "ZnNi2AsO6", "space_group": "P1", "property": "magnetic ordering temperature, exchange couplings and magnons", "method": {"name": "r²SCAN+U (U = 2.4 eV on Ni) fit to collinear orders' energies, with a classical Monte Carlo", "program": "The DFT code and UppASD 6.0.2", "known_error": "On oxides and fluorides with a U it was mostly too low, and came within a quarter of the measured ordering temperature for 7 of 9 in our first test but only 1 of 11 in a second, where it gave 0.1 to 2 times the measured one, and it was far too high for a ferromagnetic iodide."}, "notes": ["The couplings are from the energies of collinear orders, with the relaxed crystal held. 27 runs were made, in cells of up to 20 atoms. The k-meshes have 96 to 210 points.", "The magnons are from linear spin-wave theory without anisotropy.", "The Curie–Weiss temperature is much rougher than an ordering temperature, and can have the wrong sign where couplings compete.", "A coupling's neighbours are the number of such pairs that an atom of its first site has, on average.", "With a U the couplings and magnons may still be too strong. Classical spins order too low, which can hide that in the temperature.", "An element's sites are numbered as they come in the structure.", "The remaining notes are on the crystal's structure and ground state.", "In our tests on oxides of divalent Mn or Ni, the gap in r²SCAN with a U was mostly too narrow, by up to 1.8 eV.", "r²SCAN+U can choose the wrong magnetic order, or give one to a crystal that really has none."], "caution": "Some of these results are doubtful; see the notes after them.", "values": {"neel_temperature_K": 98, "mean_field_temperature_K": 155, "curie_weiss_temperature_K": 38, "model_keeps_the_order": true, "magnon_bandwidth_meV": 98, "fastest_magnon_speed_km_per_s": 9.3, "mean_spins_with_what_they_induce_μB": {"Ni1": 1.0, "Ni2": 2.0}, "chief_couplings": [{"pair": "Ni1–Ni2", "distance_Å": 3.49, "neighbours": 2, "spins": "parallel", "J_meV": 2.3}, {"pair": "Ni1–Ni2", "distance_Å": 3.63, "neighbours": 1, "spins": "opposed", "J_meV": -1.9}, {"pair": "Ni1–Ni2", "distance_Å": 3.72, "neighbours": 1, "spins": "parallel", "J_meV": 13.7}, {"pair": "Ni1–Ni2", "distance_Å": 3.74, "neighbours": 1, "spins": "parallel", "J_meV": 7.9}, {"pair": "Ni1–Ni2", "distance_Å": 3.88, "neighbours": 1, "spins": "opposed", "J_meV": -12.1}, {"pair": "Ni1–Ni1", "distance_Å": 4.89, "neighbours": 2, "spins": "parallel", "J_meV": 1.3}, {"pair": "Ni1–Ni1", "distance_Å": 4.95, "neighbours": 2, "spins": "opposed", "J_meV": 0.9}, {"pair": "Ni2–Ni2", "distance_Å": 4.89, "neighbours": 2, "spins": "parallel", "J_meV": -1.5}, {"pair": "Ni2–Ni2", "distance_Å": 5.3, "neighbours": 2, "spins": "parallel", "J_meV": 0.9}]}, "structure": {"cell": {"a": 4.888, "b": 4.946, "c": 5.302, "alpha": 116.77, "beta": 90.06, "gamma": 118.56}, "sites": [["Zn", "1a", 0, 0, 0], ["Ni", "1a", 0.213, 0.4283, 0.6292], ["Ni", "1a", 0.7256, 0.4585, 0.1721], ["As", "1a", 0.5263, 0.0507, 0.5714], ["O", "1a", 0.1585, 0.6006, 0.3846], ["O", "1a", 0.3258, 0.2523, 0.8356], ["O", "1a", 0.422, 0.2279, 0.3734], ["O", "1a", 0.6029, 0.9461, 0.845], ["O", "1a", 0.7815, 0.9437, 0.3626], ["O", "1a", 0.9125, 0.5119, 0.8295]], "relaxed_in": "r²SCAN+U (U = 2.4 eV on Ni)", "starting_structure": "a calculated one from the Alexandria database"}, "ground_state": {"method": "r²SCAN+U", "program": "dft", "energy_above_hull_meV_per_atom": 43, "magnetic_order": "antiferromagnetic"}, "notes_on_the_results": {"notes": ["They are fitted to E = −Σ J e·e over pairs of unit vectors, so a positive J favours parallel spins. There are 16 couplings, out to 5.4 Å, which take in those of longer bonds. Of the couplings, 6 are too small to tell from none, and taken as none. The fit misses the energies by 0.53 meV per spin, where those energies span 39 meV per spin. With only 7 of the couplings it misses by 0.82, so the others may be standing in for something else, and the results are rough.", "All of one atom's couplings add up to: Ni1 +40.9, Ni2 +39.0 meV. In such a sum each counts as positive where it favours this order. In the model, parallel spins lie 13 meV per spin above this order, with the structure held.", "In the model this order is stable against every small turn, so no spiral, canting or other order lies lower.", "With the same couplings, quantum spins that all had one S would have mean-field and Curie–Weiss temperatures (S + 1)/S times as large as these classical ones. But the model's moments differ in size, and if the real spins do too, no such factor holds."]}, "run_times": {"this_property": ["r²SCAN+U single point, 27 runs (spin-polarised): from 17 s (10 atoms, 210 k-points) to 44 s (20 atoms, 96 k-points) on 16 vCPUs (AMD EPYC), summing to 13 min.", "UppASD, classical Heisenberg Monte Carlo temperature scan with the model's ground state and spin waves (4 spins and 20 couplings per cell, supercells of some thousands of spins): 15 s on 16 vCPUs (Intel Xeon).", "Together these used 3.5 vCPU-hours."]}}